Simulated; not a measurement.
{"formula": "La2Sn2O7", "space_group": "Fd-3m", "property": "Seebeck coefficient against doping and temperature", "of": {"carriers": "electrons"}, "method": {"name": "Boltzmann equation at a constant relaxation time, on r²SCAN's bands with spin–orbit coupling", "program": "The DFT code and BoltzTraP2 26.3.1", "known_error": "In our only tests with gaps over 1 eV in r²SCAN, on three oxides and TiCoSb, whose gaps reach 2.2 eV, it fell short of all 14 measured coefficients, typically by a third."}, "notes": ["BoltzTraP2 interpolated the bands from 38 k-points that symmetry leaves distinct, and misses further points near the edges by about 4 meV.", "Each mass is that of one parabolic band with as many electrons and the same conductivity or Seebeck coefficient.", "While one sign of carrier conducts, the coefficient depends on how the relaxation time changes with energy, and not on its length. The second set of values has scattering in proportion to the density of states, which in doped crystals missed measurements by more, nearly always falling short, and sometimes had the wrong sign.", "The highest power factor is sought among the dopings of 10¹⁷ to 10²¹ per cm³ that give the coefficient the carriers' own sign, and leave the Fermi level within 0.5 eV of the gap.", "Doping only moves the Fermi level in the static crystal's bands, which is crude at 10²¹ per cm³. Phonon drag and polarons are left out, and whether the crystal can be so doped or so heated isn't calculated.", "The remaining notes are on the crystal's structure and ground state.", "The gap in r²SCAN is typically 20 to 30% too narrow, by our tests."], "caution": "Some of these results are doubtful; see the notes after them.", "structure": {"origin_choice": 2, "cell": {"a": 10.728}, "sites": [["La", "16c", 0, 0, 0], ["Sn", "16d", 0.5, 0.5, 0.5], ["O", "8a", 0.125, 0.125, 0.125], ["O", "48f", 0.4201, 0.125, 0.125]], "relaxed_in": "r²SCAN", "starting_structure": "a calculated one from the Materials Project"}, "values": {"net_doping_per_cm3": [1e+18, 1e+19, 1e+20, 1e+21], "seebeck_coefficient_microvolt_per_K": {"300 K": [-362, -176, -51, null], "600 K": [-453, -259, -97, null], "900 K": [-507, -311, -135, null]}, "seebeck_coefficient_with_scattering_by_density_of_states_microvolt_per_K": {"300 K": [-313, -135, -30, null], "600 K": [-402, -211, -61, null], "900 K": [-454, -260, -90, null]}, "conductivity_over_relaxation_time_1e18_per_ohm_m_s": {"300 K": [0.076, 0.75, 6.9, null], "600 K": [0.073, 0.73, 6.8, null], "900 K": [0.07, 0.7, 6.6, null]}, "fermi_level_above_the_conduction_band_bottom_eV": {"300 K": [-0.04, 0.03, 0.2, null], "600 K": [-0.14, -0.01, 0.19, null], "900 K": [-0.26, -0.08, 0.17, null]}, "conductivity_mass_in_electron_masses": {"300 K": [0.37, 0.37, 0.41, null], "600 K": [0.38, 0.39, 0.41, null], "900 K": [0.4, 0.4, 0.43, null]}, "seebeck_mass_in_electron_masses": {"300 K": [0.36, 0.36, 0.37, null], "600 K": [0.37, 0.37, 0.38, null], "900 K": [0.37, 0.37, 0.38, null]}, "highest_power_factor_over_relaxation_time_1e10_W_per_m_K2_s": {"300 K": 2.5, "600 K": 6.8, "900 K": 12}, "doping_at_that_power_factor_per_cm3": {"300 K": 2e+19, "600 K": 5e+19, "900 K": 1e+20}, "seebeck_coefficient_at_that_power_factor_microvolt_per_K": {"300 K": -131, "600 K": -136, "900 K": -138}, "gap_of_these_bands_eV": 3.51}, "ground_state": {"method": "r²SCAN", "program": "dft", "energy_above_hull_meV_per_atom": 0, "magnetic_order": "none"}, "notes_on_the_results": {"notes": ["The bands have a gap of 3.51 eV, against a gap of 3.52 eV without spin–orbit coupling. r²SCAN puts empty f bands too low and filled ones too high, so these results would be unreliable if the narrow f bands of La lay near a band edge, which this calculation doesn't tell.", "Within 0.3 eV of their bottom, the conduction bands have minima at Γ (one valley).", "A null Seebeck coefficient at one doping is where the Fermi level would lie over 0.5 eV beyond the gap, which wasn't calculated."]}, "run_times": {"this_property": ["r²SCAN+SOC single point with band energies, 3 runs (22 atoms, 3×3×3 k-mesh): from 55 s (bands at 18 k-points) to 1.7 min (bands at 34 k-points) on 16 vCPUs (AMD EPYC), summing to 3.7 min.", "BoltzTraP2, band interpolation and Boltzmann transport (22 atoms, 18 bands, 38 irreducible k-points): 7 s on 4 vCPUs (AMD EPYC).", "BoltzTraP2, band interpolation and search for valleys (22 atoms, 18 bands, 38 irreducible k-points): 3 s on 4 vCPUs (AMD EPYC).", "Together these used 60 vCPU-minutes."]}}